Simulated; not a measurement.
{"formula": "La4AgAl3", "space_group": "P4/mmm", "property": "Bader charges", "method": {"name": "r²SCAN, with Bader's analysis of the density", "program": "our DFT code", "known_error": "In our tests on over 100 crystals, our DFT code's and VASP's mean charges of an element differed by 0.01 e in the median, and by about 0.3 e at most, in perchlorates, where our DFT code's match a calculation with all the electrons."}, "notes": ["Sites are numbered by element in the order of the structure's list, and are given only where an element's atoms differ by 0.05 e or more.", "A Bader charge is not an oxidation state: in a salt it's usually smaller, and in an alloy it also counts how the atoms share the space.", "Our own script averages the atoms' charges, and gives any maximum of the density on a bond between two like atoms of a non-metal or metalloid to those atoms.", "Electrons between the atoms, as in an electride, count as an atom's unless the density has a maximum there."], "structure": {"cell": {"a": 3.711, "c": 16.064}, "sites": [["La", "2g", 0, 0, 0.1281], ["La", "2g", 0, 0, 0.3754], ["Ag", "1c", 0.5, 0.5, 0], ["Al", "1d", 0.5, 0.5, 0.5], ["Al", "2h", 0.5, 0.5, 0.2477]], "relaxed_in": "r²SCAN", "starting_structure": "a calculated one from the Alexandria database"}, "values": {"mean_charges_e": {"La": 1.12, "Ag": -1.08, "Al": -1.13}, "charges_of_unlike_sites_e": {"La1": 1.14, "La2": 1.09}, "mean_basin_volumes_Å3": {"La": 25.4, "Ag": 29.7, "Al": 29.9}}, "ground_state": {"method": "r²SCAN", "program": "our DFT code", "energy_above_hull_meV_per_atom": 65, "magnetic_order": "none"}, "run_times": {"this_property": ["Our DFT code, r²SCAN single point with Bader charges (8 atoms, 507 k-points): 22 s on 4 vCPUs (AMD EPYC)."]}}